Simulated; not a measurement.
{"material": "amorphous SiO₂/largely crystalline HfO₂ with an oxide layer of 75% Ba and 25% Dy", "family": "dipole layers between amorphous silica and largely crystalline hafnia", "design": {"dopant": "Ba", "codopant": "Dy", "share": 25}, "added_cations_1e14_per_cm2": {"Ba": 5.44, "Dy": 1.81}, "method": "Learned potentials made this structure. NEP89 quenched the two films, and PET-MAD relaxed them, and then, with every mass set to 25 u, melted the middle of the stack at 5000 K, held it at 3200 K for 4.5 ps, cooled it to 1400 K in 9 ps and then to 100 K, and relaxed it. r²SCAN in our DFT code at 500 eV (PAW, Γ point, dipole correction) then relaxed it for up to 12 steps, towards 0.12 eV/Å. Atoms tagged 0 stayed where the potentials put them, and those tagged 2 moved as one body. The undoped stacks' and crystalline oxides' values were calculated beforehand in our DFT code, with the same PAW files. A threshold shift is the vacuum step of a blank, which is the same stack with a layer of HfO₂, less this stack's. The learned potential is poor for open 4f shells, so it melted Y in place of Dy, and only the DFT relaxation tells the two apart. There Dy is trivalent, with its 4f electrons held in the core, so their levels are left out of the gap.", "check_against_measurements": "This method missed its check: for six elements, differences between mean shifts were 0.32 V off, where 0.25 was allowed and predicting no change gives 0.44. That supports a large change's direction, and not its size. The other quantities are unchecked. No measured shift was compared for Ba. Measured with Dy alone, in other stacks: about −0.25 V from a 1 nm cap, of which an unknown share reached the interface (Van Elshocht et al., Journal of Vacuum Science and Technology B 27, 209, 2009).", "limits": "There is no silicon channel, gate metal or fixed charge, and the layer was put at the interface by hand. The potentials have no explicit long-range electrostatics. PET-MAD's energies favour large dipoles more than r²SCAN's do, so it probably exaggerates differences between layers. The slab's free faces can set its gap. The melt's height is fixed by an assumed volume for each oxide, which the added thickness mostly repeats.", "note": "This is one small glass. Its step scatters from glass to glass by 0.6 to 1.2 V, depending on the layer, so only the mean of many is a prediction. A state's shares are as our DFT code divides it among the atoms, and another division would give other shares.", "caution": "Some of these results are doubtful; see the notes after them.", "zero_of_the_shifts": "The blank only adds HfO₂ to HfO₂, which should shift nothing, yet its vacuum step lies 0.26 ± 0.05 V from that of the stack with no layer, for an unknown cause. So the zero of these shifts is unsure by about that much, and those from the blank were mostly more negative than the measured ones.", "threshold_shift_of_all_cells_V": {"mean": -1.202, "standard_error": 0.08, "cells": 128, "mean_from_the_stack_with_no_layer": -0.937}, "r2SCAN": {"vacuum_step_hafnia_less_silica_eV": -0.866, "slab_gap_eV": 3.857, "highest_filled_state_shares": {"O": 0.93, "Si": 0.02, "Hf": 0.03, "Ba": 0.01, "Dy": 0.0}, "lowest_empty_state_shares": {"O": 0.43, "Si": 0.0, "Hf": 0.52, "Ba": 0.0, "Dy": 0.05}, "threshold_shift_V": -0.727, "largest_force_left_eV_per_angstrom": 0.056, "dopants": {"Ba": {"effective_coordination_number": 5.22, "oxygen_bond_angstrom": 2.713, "share_of_its_oxygens_on_Si": 0.5, "share_of_its_oxygens_on_Hf": 0.5}, "Dy": {"effective_coordination_number": 6.07, "oxygen_bond_angstrom": 2.306, "share_of_its_oxygens_on_Si": 0.15, "share_of_its_oxygens_on_Hf": 0.92}}, "Si_O_Si_bridges": 45, "oxygens_on_one_Si": 7, "O_O_bonds": 0}, "structure_from_the_learned_potentials": {"cell_angstrom": [10.5, 10.5, 30.0], "elements": "O O O Si O O Si O O Si Si Si O O Si Si O Si O Si O Si Si Si O O Si O Si O O O Si Si O O Si O O Si O O Si O O O O O O O O O O Si O Si Si O O Si O O O O O O O O Si O O O O O O O Hf Hf Hf Hf Hf Hf O Hf O Hf O O O O Hf O Hf O O O Hf O O Hf O O O O O O Hf Hf O O O O Hf Hf O O O O O O O O O O Hf O O O O O Hf Hf Hf Hf O Hf O Hf O O O O O Hf Ba Ba O Ba O O Dy Ba O O Ba Dy Ba O O O O", "tags": "10010000100000111011110111110010001010000100001011110011000110000111010121122221211111121222112222112211111121212121211121222121221122221212122111111111111111111", "positions_angstrom": [[1.21, 10.178, 12.965], [1.394, 6.51, 7.661], [8.62, 4.161, 5.404], [0.366, 6.599, 11.319], [8.257, 10.079, 8.943], [5.277, 7.773, 5.875], [3.845, 8.242, 6.443], [9.301, 0.424, 6.842], [5.115, 8.286, 10.456], [4.896, 7.31, 9.154], [1.675, 0.043, 9.029], [8.517, 4.153, 8.531], [9.757, 8.275, 7.575], [2.667, 0.768, 7.992], [8.548, 10.108, 10.583], [7.01, 2.235, 11.232], [5.671, 2.321, 12.222], [6.628, 7.547, 6.729], [4.184, 5.982, 9.867], [2.522, 0.043, 12.096], [4.054, 2.178, 10.152], [5.006, 8.904, 17.179], [4.367, 3.67, 6.446], [4.806, 8.271, 12.084], [8.619, 8.774, 11.493], [9.848, 5.404, 11.86], [8.288, 4.886, 11.477], [0.341, 7.859, 12.37], [2.022, 5.938, 6.278], [6.277, 7.185, 8.296], [7.44, 0.678, 11.238], [3.202, 4.806, 6.312], [3.911, 0.792, 6.981], [8.727, 9.536, 7.493], [6.526, 2.644, 9.746], [3.847, 7.892, 8.047], [10.103, 9.448, 12.461], [3.892, 2.138, 6.023], [4.679, 3.568, 8.036], [0.535, 7.675, 8.381], [0.061, 2.708, 6.572], [8.205, 3.208, 11.748], [7.195, 4.681, 6.074], [7.486, 8.92, 6.661], [1.434, 8.998, 8.625], [0.747, 5.16, 5.561], [6.213, 9.766, 16.499], [3.81, 9.864, 6.201], [0.057, 7.082, 9.817], [10.002, 0.126, 11.203], [3.821, 8.631, 16.174], [3.082, 1.588, 12.495], [7.202, 4.192, 7.612], [10.064, 4.243, 6.223], [7.163, 5.67, 12.208], [3.47, 5.702, 11.318], [5.148, 2.332, 8.964], [7.341, 6.294, 6.013], [0.371, 0.977, 8.828], [4.113, 2.592, 11.709], [2.258, 0.068, 10.515], [2.702, 7.331, 5.689], [9.688, 4.899, 7.674], [8.979, 2.593, 8.648], [5.714, 4.137, 5.596], [1.844, 5.876, 11.34], [3.738, 4.172, 11.875], [8.275, 4.965, 9.866], [9.943, 1.676, 7.696], [4.008, 6.826, 12.373], [5.21, 1.019, 7.977], [3.697, 9.465, 12.406], [10.015, 0.824, 24.596], [6.73, 5.379, 16.528], [4.688, 2.16, 18.541], [1.266, 3.217, 22.581], [3.019, 4.634, 23.062], [1.266, 1.972, 24.168], [8.272, 7.216, 24.172], [1.183, 2.499, 20.597], [6.518, 4.635, 23.061], [8.222, 3.499, 20.386], [4.716, 9.884, 18.577], [8.359, 0.316, 20.396], [1.924, 3.899, 15.365], [5.043, 8.439, 20.308], [6.512, 7.038, 20.374], [8.277, 8.466, 22.589], [9.891, 9.428, 20.906], [1.268, 5.745, 22.781], [10.019, 9.88, 23.074], [1.27, 8.466, 22.588], [3.025, 0.688, 18.875], [8.68, 4.353, 14.563], [10.022, 8.512, 24.551], [3.017, 8.514, 24.544], [8.267, 1.969, 24.166], [3.016, 3.267, 24.537], [9.944, 2.442, 16.297], [6.627, 5.935, 18.485], [10.016, 3.265, 24.542], [4.767, 0.496, 22.778], [4.58, 4.897, 18.851], [9.649, 4.854, 20.952], [6.611, 9.748, 20.925], [3.223, 9.748, 20.911], [2.691, 5.64, 19.362], [1.014, 3.505, 17.032], [4.769, 5.749, 22.773], [7.674, 4.078, 18.562], [6.515, 3.266, 24.532], [1.876, 5.791, 17.522], [3.016, 9.882, 23.071], [10.428, 6.613, 17.789], [3.022, 6.072, 24.59], [3.174, 1.959, 20.534], [8.27, 0.492, 22.782], [1.331, 3.824, 19.138], [1.178, 0.651, 19.86], [9.626, 1.996, 20.569], [3.017, 0.826, 24.593], [3.264, 7.37, 20.097], [1.265, 0.494, 22.784], [4.765, 3.222, 22.578], [6.517, 9.883, 23.07], [6.453, 4.359, 20.961], [6.519, 6.072, 24.589], [10.483, 7.822, 16.308], [8.273, 3.217, 22.58], [8.27, 5.745, 22.778], [8.228, 3.821, 16.353], [4.756, 3.281, 20.3], [4.766, 1.972, 24.162], [4.77, 7.218, 24.168], [10.018, 6.07, 24.594], [10.019, 4.632, 23.066], [2.12, 1.752, 17.421], [1.269, 7.217, 24.173], [5.467, 7.613, 18.093], [6.52, 8.514, 24.542], [8.393, 0.048, 18.504], [4.768, 8.471, 22.586], [6.515, 0.826, 24.591], [1.463, 8.944, 20.228], [2.134, 7.511, 14.899], [4.491, 3.692, 16.356], [3.124, 4.469, 20.97], [6.866, 0.122, 14.114], [6.83, 2.31, 16.233], [6.95, 1.83, 20.129], [8.827, 7.108, 20.756], [7.91, 6.904, 14.187], [9.312, 9.727, 13.853], [9.892, 4.843, 17.13], [0.116, 3.049, 13.642], [6.48, 0.998, 17.935], [10.472, 10.405, 16.903], [5.98, 8.474, 13.116], [1.952, 9.386, 18.389], [8.496, 6.804, 18.605], [0.558, 7.119, 19.704]]}, "structure_after_r2SCAN": {"cell_angstrom": [10.5, 10.5, 30.0], "elements": "O O O Si O O Si O O Si Si Si O O Si Si O Si O Si O Si Si Si O O Si O Si O O O Si Si O O Si O O Si O O Si O O O O O O O O O O Si O Si Si O O Si O O O O O O O O Si O O O O O O O Hf Hf Hf Hf Hf Hf O Hf O Hf O O O O Hf O Hf O O O Hf O O Hf O O O O O O Hf Hf O O O O Hf Hf O O O O O O O O O O Hf O O O O O Hf Hf Hf Hf O Hf O Hf O O O O O Hf Ba Ba O Ba O O Dy Ba O O Ba Dy Ba O O O O", "tags": "10010000100000111011110111110010001010000100001011110011000110000111010121122221211111121222112222112211111121212121211121222121221122221212122111111111111111111", "positions_angstrom": [[1.241, 10.208, 12.918], [1.394, 6.51, 7.661], [8.62, 4.161, 5.404], [0.376, 6.587, 11.275], [8.257, 10.079, 8.943], [5.277, 7.773, 5.875], [3.845, 8.242, 6.443], [9.301, 0.424, 6.842], [5.093, 8.297, 10.423], [4.896, 7.31, 9.154], [1.675, 0.043, 9.029], [8.517, 4.153, 8.531], [9.757, 8.275, 7.575], [2.667, 0.768, 7.992], [8.578, 10.111, 10.564], [7.031, 2.247, 11.187], [5.696, 2.335, 12.184], [6.628, 7.547, 6.729], [4.192, 5.962, 9.82], [2.578, 0.024, 12.082], [4.051, 2.162, 10.134], [5.194, 8.585, 16.711], [4.367, 3.67, 6.446], [4.821, 8.236, 12.05], [8.661, 8.776, 11.457], [9.844, 5.436, 11.824], [8.286, 4.879, 11.487], [0.43, 7.878, 12.271], [2.022, 5.938, 6.278], [6.277, 7.185, 8.296], [7.462, 0.689, 11.178], [3.202, 4.806, 6.312], [3.911, 0.792, 6.981], [8.727, 9.536, 7.493], [6.529, 2.657, 9.715], [3.847, 7.892, 8.047], [10.168, 9.426, 12.406], [3.892, 2.138, 6.023], [4.679, 3.568, 8.036], [0.535, 7.675, 8.381], [0.061, 2.708, 6.572], [8.248, 3.184, 11.674], [7.195, 4.681, 6.074], [7.486, 8.92, 6.661], [1.434, 8.998, 8.625], [0.747, 5.16, 5.561], [6.426, 9.427, 16.064], [3.81, 9.864, 6.201], [0.039, 7.058, 9.781], [10.028, 0.142, 11.177], [4.052, 8.2, 15.701], [3.132, 1.571, 12.48], [7.202, 4.192, 7.612], [10.064, 4.243, 6.223], [7.105, 5.615, 12.167], [3.47, 5.678, 11.256], [5.148, 2.332, 8.964], [7.341, 6.294, 6.013], [0.371, 0.977, 8.828], [4.136, 2.584, 11.682], [2.281, 0.065, 10.503], [2.702, 7.331, 5.689], [9.688, 4.899, 7.674], [8.979, 2.593, 8.648], [5.714, 4.137, 5.596], [1.843, 5.834, 11.28], [3.74, 4.157, 11.826], [8.287, 4.961, 9.864], [9.943, 1.676, 7.696], [3.992, 6.804, 12.312], [5.21, 1.019, 7.977], [3.758, 9.464, 12.374], [10.187, 0.57, 24.043], [6.832, 5.122, 16.12], [4.86, 1.904, 18.018], [1.437, 2.964, 22.027], [3.19, 4.381, 22.509], [1.437, 1.718, 23.615], [8.443, 6.963, 23.618], [1.348, 2.236, 20.059], [6.689, 4.382, 22.508], [8.404, 3.211, 19.861], [4.864, 9.628, 18.038], [8.56, 0.038, 19.837], [2.054, 3.783, 14.862], [5.224, 8.183, 19.787], [6.679, 6.77, 19.943], [8.449, 8.212, 22.036], [10.071, 9.156, 20.353], [1.439, 5.491, 22.228], [10.19, 9.627, 22.521], [1.441, 8.213, 22.035], [3.179, 0.445, 18.313], [8.796, 4.224, 14.163], [10.193, 8.259, 23.998], [3.189, 8.261, 23.991], [8.438, 1.716, 23.613], [3.187, 3.013, 23.984], [10.11, 2.204, 15.719], [6.736, 5.605, 18.114], [10.188, 3.012, 23.989], [4.938, 0.243, 22.225], [4.697, 4.643, 18.34], [9.824, 4.594, 20.401], [6.787, 9.494, 20.355], [3.388, 9.507, 20.362], [2.796, 5.413, 18.868], [1.165, 3.24, 16.501], [4.94, 5.495, 22.22], [7.817, 3.765, 18.045], [6.686, 3.012, 23.979], [2.001, 5.556, 17.027], [3.187, 9.629, 22.518], [10.51, 6.312, 17.339], [3.194, 5.818, 24.037], [3.33, 1.708, 19.991], [8.441, 0.239, 22.229], [1.498, 3.548, 18.594], [1.348, 0.404, 19.297], [9.804, 1.722, 20.048], [3.188, 0.573, 24.04], [3.427, 7.129, 19.566], [1.436, 0.241, 22.23], [4.936, 2.969, 22.025], [6.688, 9.63, 22.517], [6.62, 4.123, 20.375], [6.69, 5.819, 24.036], [10.509, 7.465, 15.826], [8.444, 2.963, 22.027], [8.441, 5.492, 22.225], [8.366, 3.565, 15.898], [4.894, 3.027, 19.759], [4.937, 1.718, 23.609], [4.942, 6.965, 23.615], [10.189, 5.817, 24.041], [10.19, 4.378, 22.513], [2.325, 1.523, 16.838], [1.44, 6.964, 23.62], [5.674, 7.351, 17.69], [6.691, 8.261, 23.989], [8.616, -0.17, 17.946], [4.94, 8.217, 22.033], [6.686, 0.572, 24.038], [1.64, 8.7, 19.666], [2.291, 6.879, 14.674], [4.654, 3.465, 15.856], [3.262, 4.215, 20.434], [6.954, 0.048, 13.837], [6.972, 2.03, 15.75], [7.146, 1.553, 19.607], [9.001, 6.846, 20.264], [7.918, 6.851, 14.186], [9.398, 9.686, 13.8], [10.03, 4.523, 16.724], [0.203, 2.836, 13.168], [6.646, 0.709, 17.463], [10.653, 10.12, 16.203], [6.051, 8.378, 13.0], [2.128, 9.137, 17.827], [8.617, 6.491, 18.149], [0.74, 6.849, 19.201]]}, "notes_on_the_results": {"known_limit": "Where our DFT code holds a lanthanide's 4f shell in the core, it uses pslibrary's PAW files with an added f projector. That projector was set by agreement with VASP, so a repeat in VASP isn't wholly independent. "}, "run_times": ["melt and quench of 2 cells with the learned potential PET-MAD, 64 runs (161 atoms): 2,192 to 5,043 s each on 4 vCPUs (AMD EPYC, Intel Xeon).", "r²SCAN relaxation in our DFT code, 128 runs (161 atoms): 113 to 1,314 s each on 16 vCPUs (AMD EPYC, Intel Xeon).", "HSE06 single point in our DFT code, 4 runs (161 atoms): 537 to 1,134 s each on 16 vCPUs (AMD EPYC, Intel Xeon)."]}